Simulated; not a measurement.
{"formula": "RbPuTe4", "space_group": "P4/nbm", "property": "magnetic ground state among collinear orders", "method": {"name": "r²SCAN+rVV10", "program": "dft", "known_error": "On compounds of Ce, Yb and the actinides in our tests, it told rightly whether a magnet has a net moment or is an antiferromagnet in 29 of 41, and gave moments to 30 of 43 that have no magnetic order."}, "notes": ["The moments are spins alone, and a site's is that within a sphere whose radius is about 0.4 of its atom's shortest bond.", "The values with spin–orbit coupling rest on a further run, with no atom moved and the spins started along c. All the others leave it out. A small change in an actinide's spin doesn't show that the coupling matters little.", "A partly filled 5f shell has several states in r²SCAN, and a calculation can end in one that is up to 0.1 eV per atom above the lowest, with another gap and another ranking of the magnetic orders.", "The moments on plutonium are the spins alone, without the orbital moment, which opposes the spin and is usually as large or larger. The real moments on plutonium, and their order, may be quite different, or they may vanish. With five 5f electrons plutonium's real moment is about 1 μB at most, and with six it is zero, so a larger spin here doesn't mean a larger real moment.", "With moments on an open 5f shell, the gap in r²SCAN+rVV10 was typically one to two thirds of HSE06's in our tests, both without spin–orbit coupling, which may narrow them.", "With spin–orbit coupling a gap in r²SCAN+rVV10 is usually too narrow, so it needn't be nearer the real one than the gap without."], "caution": "Some of these results are doubtful; see the notes after them.", "values": {"magnetic_order": "antiferromagnetic", "kind_of_order_is_decided_in_this_method": true, "net_moment_μB_per_formula_unit": 0.0, "site_moments_μB": {"Pu": [4.99, -4.99], "Te": [0.04, -0.04, 0.0]}, "with_spin_orbit": {"sizes_of_spin_moments_μB": {"Pu": 4.81}}, "without_it_on_the_same_k_points": {"sizes_of_spin_moments_μB": {"Pu": 4.99}}, "list_of_orders_from_another_structure_or_filling": [{"order": "the ground state's order (spins opposed in half of the Pu–Pu pairs at 4.86 Å, half at 6.87 Å and all at 9.08 Å)", "energy_meV_per_magnetic_atom": -153}, {"order": "spins opposed in half of the Pu–Pu pairs at 4.86 Å, half at 6.87 Å and none at 9.08 Å", "energy_meV_per_magnetic_atom": -151}, {"order": "spins opposed in half of the Pu–Pu pairs at 4.86 Å, all at 6.87 Å and none at 9.08 Å", "energy_meV_per_magnetic_atom": -73}, {"order": "spins opposed in half of the Pu–Pu pairs at 4.86 Å, all at 6.87 Å and all at 9.08 Å", "energy_meV_per_magnetic_atom": -73}, {"order": "parallel spins", "energy_meV_per_magnetic_atom": 0}, {"order": "spins opposed in all of the Pu–Pu pairs at 4.86 Å, none at 6.87 Å and none at 9.08 Å", "energy_meV_per_magnetic_atom": 60}]}, "structure": {"origin_choice": 2, "cell": {"a": 6.9, "c": 9.037}, "sites": [["Rb", "2a", 0.25, 0.25, 0], ["Pu", "2b", 0.25, 0.25, 0.5], ["Te", "8m", 0.107, 0.893, 0.2931]], "relaxed_in": "r²SCAN+rVV10", "starting_structure": "a calculated one from the Alexandria database"}, "ground_state": {"method": "r²SCAN+rVV10", "program": "dft", "energy_above_hull_meV_per_atom": 0}, "notes_on_the_results": {"notes": ["By their coarse meshes of k-points, the list's energies can be several meV off.", "Spins are opposed in half of the Pu–Pu pairs at 4.88 Å and in half at 6.90 Å. The spins form (101) layers 2.7 Å apart, two up and two down.", "This is the lowest state found from ten collinear starts. The list's distances and energies, per Pu, are from rougher runs with fewer k-points, on the structure to which parallel spins first relaxed. With the two compared states relaxed and with the full k-points, this state lies 8.7 meV per Pu below parallel spins. The list leaves out further states, from −0.1 up. In the list, the states at 0 and +60 are metals.", "Parallel spins gain 148 meV per Pu on leaving the crystal's symmetry, under which the electrons share a degenerate level's orbitals equally. That comes from filling some of those orbitals rather than others, together with the distortion, and mostly from the filling if the atoms hardly move. The comparison of the orders allows for it.", "Spin–orbit coupling, which the search of orders leaves out, splits an f shell's levels by itself, so the real crystal may gain nothing by distorting.", "In its magnetic order, a distortion shifts atoms by up to 0.01 Å, which is averaged out in the structure that is given.", "The list is from before parallel spins gained 148 meV per Pu, so its differences hold much of that gain, and aren't couplings of the spins.", "The ground state's band edges weren't searched for again with spin–orbit coupling, so its gap with that may be too wide."]}}